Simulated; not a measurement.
{"material": "amorphous SiO₂/largely crystalline HfO₂ with an oxide layer of 75% Ba and 25% La", "family": "dipole layers between amorphous silica and largely crystalline hafnia", "design": {"dopant": "Ba", "codopant": "La", "share": 25}, "added_cations_1e14_per_cm2": {"Ba": 5.44, "La": 1.81}, "method": "Learned potentials made this structure. NEP89 quenched the two films, and PET-MAD relaxed them, and then, with every mass set to 25 u, melted the middle of the stack at 5000 K, held it at 3200 K for 4.5 ps, cooled it to 1400 K in 9 ps and then to 100 K, and relaxed it. r²SCAN at 500 eV (PAW, Γ point, dipole correction) then relaxed it for up to 12 steps, towards 0.12 eV/Å. Atoms tagged 0 stayed where the potentials put them, and those tagged 2 moved as one body. The undoped stacks' and crystalline oxides' values were calculated beforehand in the DFT code, with the same PAW files. A threshold shift is the vacuum step of a blank, which is the same stack with a layer of HfO₂, less this stack's.", "check_against_measurements": "This method missed its check: for six elements, differences between mean shifts were 0.32 V off, where 0.25 was allowed and predicting no change gives 0.44. That supports a large change's direction, and not its size. The other quantities are unchecked. No measured shift was compared for Ba.", "limits": "There is no silicon channel, gate metal or fixed charge, and the layer was put at the interface by hand. The potentials have no explicit long-range electrostatics. PET-MAD's energies favour large dipoles more than r²SCAN's do, so it probably exaggerates differences between layers. The slab's free faces can set its gap. The melt's height is fixed by an assumed volume for each oxide, which the added thickness mostly repeats.", "note": "This is one small glass. Its step scatters from glass to glass by 0.6 to 1.2 V, depending on the layer, so only the mean of many is a prediction. A state's shares are as the DFT code divides it among the atoms, and another division would give other shares.", "zero_of_the_shifts": "The blank only adds HfO₂ to HfO₂, which should shift nothing, yet its vacuum step lies 0.26 ± 0.05 V from that of the stack with no layer, for an unknown cause. So the zero of these shifts is unsure by about that much, and those from the blank were mostly more negative than the measured ones.", "threshold_shift_of_all_cells_V": {"mean": -1.266, "standard_error": 0.076, "cells": 128, "mean_from_the_stack_with_no_layer": -1.001}, "r2SCAN": {"vacuum_step_hafnia_less_silica_eV": 0.889, "slab_gap_eV": 3.295, "highest_filled_state_shares": {"O": 0.96, "Si": 0.0, "Hf": 0.04, "Ba": 0.0, "La": 0.0}, "lowest_empty_state_shares": {"O": 0.71, "Si": 0.25, "Hf": 0.0, "Ba": 0.04, "La": 0.0}, "threshold_shift_V": -2.515, "largest_force_left_eV_per_angstrom": 0.096, "dopants": {"Ba": {"effective_coordination_number": 5.12, "oxygen_bond_angstrom": 2.674, "share_of_its_oxygens_on_Si": 0.48, "share_of_its_oxygens_on_Hf": 0.63}, "La": {"effective_coordination_number": 5.41, "oxygen_bond_angstrom": 2.425, "share_of_its_oxygens_on_Si": 0.64, "share_of_its_oxygens_on_Hf": 0.36}}, "Si_O_Si_bridges": 41, "oxygens_on_one_Si": 14, "O_O_bonds": 0}, "structure_from_the_learned_potentials": {"cell_angstrom": [10.5, 10.5, 30.0], "elements": "O Si O O O O O O O O O O O Si Si Si O O Si Si O O O O Si Si O Si Si O Si O Si O O O O Si O Si Si O O O Si O O O O O Si O O O O O O O Si O Si O Si O O Si Si Si Si O O O O Hf O O O Hf O O O Hf O O Hf O O Hf Hf O O Hf O O O O Hf O O O O Hf Hf O Hf O Hf Hf O Hf O O O Hf O O Hf O O Hf O O O Hf Hf O Hf O O O O Hf Hf O O Hf O O O O O Hf O O O O O Ba O Ba La Ba O O O Ba La Ba Ba O O", "tags": "10011000111011110011001000001110011011000111110101101001111000011100110012112122211122112221111112212122222121121222112122112111221221122111222111111111111111111", "positions_angstrom": [[8.223, 6.851, 12.905], [8.002, 7.991, 6.252], [7.133, 3.147, 7.622], [7.905, 6.606, 9.768], [0.548, 7.268, 14.445], [8.863, 3.274, 5.715], [6.727, 7.056, 5.865], [1.797, 2.548, 8.702], [9.3, 7.889, 16.518], [5.034, 3.055, 15.069], [5.135, 7.144, 9.618], [3.029, 1.208, 6.788], [5.566, 6.764, 12.601], [3.416, 1.228, 11.804], [0.603, 2.682, 12.237], [3.094, 8.072, 16.493], [7.755, 9.486, 5.59], [6.931, 1.698, 5.366], [5.768, 3.813, 13.876], [4.916, 5.519, 11.811], [6.109, 5.636, 7.998], [7.339, 0.576, 7.726], [0.141, 3.19, 10.697], [2.779, 5.827, 8.603], [5.842, 5.8, 6.411], [6.678, 1.872, 8.493], [9.803, 2.257, 8.17], [6.895, 0.259, 6.167], [2.968, 9.583, 9.456], [3.607, 0.378, 13.15], [0.233, 7.25, 16.045], [10.271, 7.116, 8.383], [10.006, 3.238, 6.852], [0.445, 4.02, 13.13], [6.697, 5.109, 14.349], [5.298, 10.439, 6.17], [5.99, 5.005, 10.667], [6.309, 1.794, 11.616], [10.113, 4.796, 7.298], [2.876, 5.554, 7.004], [8.895, 7.682, 9.041], [6.986, 2.001, 10.105], [6.709, 2.92, 12.838], [3.137, 0.241, 10.545], [6.839, 6.693, 13.691], [6.637, 0.38, 12.275], [8.03, 8.326, 7.836], [4.555, 4.432, 12.952], [1.516, 6.285, 6.418], [2.183, 2.259, 12.032], [0.336, 9.716, 10.29], [4.183, 9.732, 8.335], [4.726, 2.082, 11.402], [0.881, 2.665, 6.203], [4.234, 6.1, 6.28], [9.436, 8.791, 10.09], [0.728, 9.276, 11.784], [1.39, 9.602, 9.017], [3.564, 6.7, 9.754], [3.01, 3.944, 6.81], [10.464, 6.344, 6.959], [6.355, 4.455, 5.595], [4.367, 0.51, 7.373], [10.347, 1.45, 12.96], [10.464, 0.782, 10.14], [6.37, 6.089, 9.501], [2.219, 2.569, 7.122], [7.271, 3.165, 6.01], [0.338, 2.187, 9.423], [2.933, 8.108, 10.116], [9.401, 7.14, 5.953], [5.075, 1.674, 8.276], [3.7, 10.062, 20.194], [9.215, 10.185, 24.206], [3.654, 1.407, 18.528], [1.323, 10.231, 19.131], [5.714, 8.722, 22.813], [9.337, 3.59, 20.563], [2.215, 0.944, 22.626], [2.216, 3.47, 22.815], [7.465, 0.979, 24.582], [8.433, 9.746, 16.715], [3.408, 8.902, 15.142], [0.25, 5.716, 16.644], [7.464, 7.603, 23.103], [3.963, 6.229, 24.574], [1.446, 8.161, 16.707], [0.675, 0.92, 17.371], [2.215, 10.187, 24.208], [3.966, 9.037, 24.634], [9.213, 0.939, 22.623], [5.104, 10.335, 18.458], [3.623, 6.551, 16.32], [3.992, 4.888, 20.084], [5.189, 3.63, 18.025], [6.804, 4.79, 20.158], [3.922, 2.258, 16.769], [3.965, 0.979, 24.578], [2.215, 8.72, 22.816], [5.521, 6.613, 18.496], [5.716, 6.196, 22.621], [0.63, 4.076, 17.917], [3.965, 2.354, 23.107], [9.215, 3.465, 22.818], [5.715, 4.938, 24.203], [7.462, 3.789, 24.633], [3.963, 7.605, 23.105], [5.674, 3.035, 20.002], [7.464, 9.037, 24.63], [2.173, 5.794, 20.63], [6.175, 1.188, 19.394], [0.466, 3.786, 24.633], [10.343, 10.434, 15.686], [5.716, 10.188, 24.206], [9.216, 8.716, 22.815], [0.462, 6.227, 24.583], [2.46, 8.585, 19.638], [3.863, 7.414, 20.943], [9.218, 6.189, 22.622], [2.409, 1.272, 20.192], [2.209, 6.193, 22.624], [3.965, 3.788, 24.632], [0.635, 4.733, 20.0], [4.012, 5.389, 18.049], [0.464, 7.6, 23.108], [2.464, 6.571, 18.782], [5.767, 6.476, 20.515], [1.346, 2.336, 18.738], [0.465, 9.036, 24.634], [7.464, 6.23, 24.574], [6.876, 9.365, 17.927], [2.214, 4.937, 24.206], [7.464, 2.352, 23.108], [7.258, 7.667, 20.924], [3.953, 2.381, 20.975], [0.465, 2.351, 23.107], [5.715, 3.471, 22.812], [9.176, 3.901, 18.612], [1.081, 7.582, 20.795], [0.259, 2.277, 21.011], [5.717, 0.945, 22.626], [9.215, 4.936, 24.206], [0.463, 0.977, 24.578], [7.661, 2.519, 20.96], [9.293, 0.422, 18.033], [6.613, 7.905, 14.71], [2.684, 4.033, 17.065], [8.885, 2.467, 14.797], [5.121, 0.62, 16.576], [2.325, 4.906, 14.672], [1.572, 10.117, 14.209], [7.777, 5.932, 17.686], [3.646, 8.827, 17.836], [7.654, 0.152, 15.144], [2.33, 1.201, 16.029], [10.443, 6.307, 12.034], [5.442, 10.026, 14.523], [8.685, 9.542, 12.928], [8.272, 10.266, 20.398], [0.063, 2.727, 16.572], [3.469, 5.816, 11.124]]}, "structure_after_r2SCAN": {"cell_angstrom": [10.5, 10.5, 30.0], "elements": "O Si O O O O O O O O O O O Si Si Si O O Si Si O O O O Si Si O Si Si O Si O Si O O O O Si O Si Si O O O Si O O O O O Si O O O O O O O Si O Si O Si O O Si Si Si Si O O O O Hf O O O Hf O O O Hf O O Hf O O Hf Hf O O Hf O O O O Hf O O O O Hf Hf O Hf O Hf Hf O Hf O O O Hf O O Hf O O Hf O O O Hf Hf O Hf O O O O Hf Hf O O Hf O O O O O Hf O O O O O Ba O Ba La Ba O O O Ba La Ba Ba O O", "tags": "10011000111011110011001000001110011011000111110101101001111000011100110012112122211122112221111112212122222121121222112122112111221221122111222111111111111111111", "positions_angstrom": [[8.391, 6.712, 12.683], [8.002, 7.991, 6.252], [7.133, 3.147, 7.622], [7.919, 6.595, 9.742], [0.802, 7.158, 14.263], [8.863, 3.274, 5.715], [6.727, 7.056, 5.865], [1.797, 2.548, 8.702], [9.633, 7.752, 16.374], [5.352, 2.898, 14.933], [5.167, 7.133, 9.622], [3.029, 1.208, 6.788], [5.705, 6.686, 12.515], [3.534, 1.23, 11.745], [0.732, 2.616, 12.223], [3.455, 7.894, 16.294], [7.755, 9.486, 5.59], [6.931, 1.698, 5.366], [6.001, 3.74, 13.762], [5.009, 5.444, 11.771], [6.109, 5.636, 7.998], [7.339, 0.576, 7.726], [0.193, 3.141, 10.705], [2.779, 5.827, 8.603], [5.842, 5.8, 6.411], [6.678, 1.872, 8.493], [9.803, 2.257, 8.17], [6.895, 0.259, 6.167], [2.982, 9.563, 9.456], [3.762, 0.34, 13.047], [0.548, 7.108, 15.874], [10.271, 7.116, 8.383], [10.006, 3.238, 6.852], [0.539, 3.935, 13.129], [6.894, 5.056, 14.224], [5.298, 10.439, 6.17], [6.025, 4.93, 10.584], [6.456, 1.733, 11.56], [10.113, 4.796, 7.298], [2.876, 5.554, 7.004], [8.895, 7.682, 9.041], [7.1, 1.984, 10.049], [6.924, 2.882, 12.693], [3.134, 0.267, 10.489], [7.04, 6.612, 13.533], [6.794, 0.31, 12.181], [8.03, 8.326, 7.836], [4.728, 4.325, 12.888], [1.516, 6.285, 6.418], [2.34, 2.313, 11.974], [0.378, 9.673, 10.224], [4.183, 9.732, 8.335], [4.873, 2.022, 11.318], [0.881, 2.665, 6.203], [4.234, 6.1, 6.28], [9.441, 8.815, 10.043], [0.829, 9.185, 11.673], [1.428, 9.544, 8.948], [3.6, 6.68, 9.766], [3.01, 3.944, 6.81], [10.464, 6.344, 6.959], [6.355, 4.455, 5.595], [4.367, 0.51, 7.373], [10.53, 1.343, 12.897], [10.506, 0.734, 10.076], [6.395, 6.074, 9.494], [2.219, 2.569, 7.122], [7.271, 3.165, 6.01], [0.349, 2.164, 9.418], [2.977, 8.091, 10.131], [9.401, 7.14, 5.953], [5.075, 1.674, 8.276], [4.107, 9.902, 20.006], [9.663, 10.05, 23.98], [4.033, 1.263, 18.37], [1.733, 10.091, 18.939], [6.163, 8.587, 22.586], [9.772, 3.418, 20.367], [2.663, 0.81, 22.4], [2.664, 3.335, 22.588], [7.914, 0.844, 24.356], [8.768, 9.618, 16.587], [3.738, 8.715, 14.927], [0.593, 5.571, 16.444], [7.912, 7.468, 22.876], [4.412, 6.095, 24.348], [1.802, 7.992, 16.495], [1.032, 0.777, 17.229], [2.664, 10.052, 23.981], [4.414, 8.903, 24.408], [9.661, 0.804, 22.397], [5.468, 10.197, 18.298], [3.983, 6.377, 16.104], [4.419, 4.739, 19.872], [5.576, 3.47, 17.814], [7.224, 4.649, 19.926], [4.236, 2.105, 16.627], [4.414, 0.844, 24.351], [2.664, 8.585, 22.589], [5.926, 6.458, 18.274], [6.164, 6.061, 22.395], [1.035, 3.929, 17.745], [4.413, 2.22, 22.881], [9.663, 3.33, 22.592], [6.164, 4.804, 23.977], [7.91, 3.654, 24.406], [4.412, 7.471, 22.878], [6.087, 2.896, 19.797], [7.912, 8.902, 24.403], [2.609, 5.632, 20.422], [6.576, 1.064, 19.162], [0.915, 3.651, 24.406], [10.64, 10.277, 15.553], [6.164, 10.053, 23.98], [9.665, 8.582, 22.588], [0.911, 6.092, 24.356], [2.867, 8.426, 19.442], [4.286, 7.266, 20.707], [9.667, 6.054, 22.395], [2.794, 1.126, 20.032], [2.658, 6.059, 22.398], [4.414, 3.654, 24.406], [1.057, 4.572, 19.806], [4.429, 5.239, 17.838], [0.913, 7.465, 22.882], [2.86, 6.4, 18.572], [6.188, 6.336, 20.302], [1.747, 2.199, 18.538], [0.914, 8.901, 24.408], [7.913, 6.095, 24.348], [7.232, 9.203, 17.796], [2.663, 4.803, 23.979], [7.912, 2.217, 22.882], [7.687, 7.521, 20.676], [4.371, 2.232, 20.759], [0.914, 2.216, 22.88], [6.163, 3.337, 22.586], [9.586, 3.748, 18.419], [1.498, 7.423, 20.584], [0.724, 2.113, 20.792], [6.166, 0.811, 22.399], [9.664, 4.802, 23.98], [0.911, 0.842, 24.352], [8.085, 2.377, 20.74], [9.641, 0.298, 17.886], [6.923, 7.873, 14.504], [3.055, 3.887, 16.869], [9.111, 2.37, 14.817], [5.456, 0.482, 16.415], [2.546, 4.742, 14.55], [1.829, 9.89, 14.111], [8.206, 5.783, 17.559], [4.023, 8.663, 17.617], [7.947, 0.05, 15.049], [2.664, 0.984, 15.892], [10.629, 6.166, 11.93], [5.692, 9.962, 14.38], [8.885, 9.444, 12.883], [8.607, 10.124, 20.245], [0.458, 2.594, 16.385], [3.54, 5.769, 11.124]]}, "run_times": ["melt and quench of 2 cells with the learned potential PET-MAD, 64 runs (161 atoms): 2,527 to 5,559 s each on 4 vCPUs (AMD EPYC, Intel Xeon).", "r²SCAN relaxation, 128 runs (161 atoms): 138 to 1,475 s each on 16 vCPUs (AMD EPYC, Intel Xeon).", "HSE06 single point, 4 runs (161 atoms): 414 to 770 s each on 16 vCPUs (AMD EPYC, Intel Xeon)."]}